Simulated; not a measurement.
{"formula": "ZnNi2WO6", "space_group": "R3", "property": "magnetic ordering temperature, exchange couplings and magnons", "method": {"name": "r²SCAN+U (U = 2.4 eV on Ni and 3 eV on W) fit to collinear orders' energies, with a classical Monte Carlo", "program": "The DFT code and UppASD 6.0.2", "known_error": "On oxides and fluorides with a U it was mostly too low, and came within a quarter of the measured ordering temperature for 7 of 9 in our first test but only 1 of 11 in a second, where it gave 0.1 to 2 times the measured one, and it was far too high for a ferromagnetic iodide."}, "notes": ["The couplings are from the energies of collinear orders, with the relaxed crystal held. 14 runs were made, in cells of up to 20 atoms. The k-meshes have 48 to 98 points.", "The magnons are from linear spin-wave theory without anisotropy.", "The Curie–Weiss temperature is much rougher than an ordering temperature, and can have the wrong sign where couplings compete.", "A coupling's neighbours are the number of such pairs that an atom of its first site has, on average.", "With the same couplings, quantum spins S would have mean-field and Curie–Weiss temperatures (S + 1)/S times as large as these classical ones.", "With a U the couplings and magnons may still be too strong. Classical spins order too low, which can hide that in the temperature.", "An element's sites are numbered as they come in the structure.", "The values leave out spin–orbit coupling.", "The remaining notes are on the crystal's structure and ground state.", "In our tests on oxides of divalent Mn or Ni, the gap in r²SCAN with a U was mostly too narrow, by up to 1.8 eV.", "r²SCAN+U can choose the wrong magnetic order, or give one to a crystal that really has none."], "values": {"neel_temperature_K": 36, "mean_field_temperature_K": 63, "curie_weiss_temperature_K": -67, "model_keeps_the_order": true, "magnon_bandwidth_meV": 18, "fastest_magnon_speed_km_per_s": 4.5, "slowest_magnon_speed_km_per_s": 2.4, "mean_spins_with_what_they_induce_μB": {"Ni1": 2.0, "Ni2": 2.0}, "chief_couplings": [{"pair": "Ni1–Ni2", "distance_Å": 3.76, "neighbours": 3, "spins": "opposed", "J_meV": -4.99}, {"pair": "Ni1–Ni2", "distance_Å": 3.76, "neighbours": 3, "spins": "parallel", "J_meV": -0.2}, {"pair": "Ni1–Ni2", "distance_Å": 6.35, "neighbours": 3, "spins": "parallel", "J_meV": -0.06}, {"pair": "Ni1–Ni1", "distance_Å": 5.12, "neighbours": 6, "spins": "parallel", "J_meV": 0.08}, {"pair": "Ni1–Ni1", "distance_Å": 5.51, "neighbours": 6, "spins": "opposed", "J_meV": 0.05}, {"pair": "Ni2–Ni2", "distance_Å": 5.51, "neighbours": 6, "spins": "opposed", "J_meV": -0.65}]}, "structure": {"cell": {"a": 5.122, "c": 13.944}, "sites": [["Zn", "3a", 0, 0, 0], ["Ni", "3a", 0, 0, 0.2232], ["Ni", "3a", 0, 0, 0.724], ["W", "3a", 0, 0, 0.522], ["O", "9b", 0.0216, 0.6843, 0.1286], ["O", "9b", 0.0441, 0.3734, 0.2879]], "relaxed_in": "r²SCAN+U (U = 2.4 eV on Ni and 3 eV on W)", "starting_structure": "a calculated one, made by putting other elements into a structure from the Materials Project or the Crystallography Open Database and relaxing it with the learned potential PET-OMat"}, "ground_state": {"method": "r²SCAN+U", "program": "dft", "energy_above_hull_meV_per_atom": 50, "magnetic_order": "antiferromagnetic"}, "notes_on_the_results": {"notes": ["They are fitted to E = −Σ J e·e over pairs of unit vectors, so a positive J favours parallel spins. There are 7 couplings, out to 6.4 Å, which take in those of longer bonds. Of the couplings, 1 is too small to tell from none, and taken as none. The fit has no separate term for one bond within that reach, at 6.36 Å, so its coupling is either missing or taken in by others. The fit misses the energies by 0.02 meV per spin, where those energies span 17 meV per spin.", "All of one atom's couplings add up to: Ni1 +14.4, Ni2 +18.1 meV. In such a sum each counts as positive where it favours this order. In the model, parallel spins lie 17 meV per spin above this order, with the structure held.", "In the model this order is stable against every small turn, so no spiral, canting or other order lies lower."]}, "run_times": {"this_property": ["r²SCAN+U single point, 7 runs (spin-polarised): from 12 s (10 atoms, 98 k-points) to 22 s (20 atoms, 49 k-points) on 4 vCPUs (AMD EPYC), summing to 2.1 min.", "r²SCAN+U single point, 7 runs (20 atoms, 48 k-points, spin-polarised): 12 to 18 s each on 16 vCPUs (AMD EPYC), summing to 1.8 min.", "UppASD, classical Heisenberg Monte Carlo temperature scan with the model's ground state and spin waves (4 spins and 36 couplings per cell, supercells of some thousands of spins): 32 s on 16 vCPUs (AMD EPYC).", "Together these used 45 vCPU-minutes."]}}